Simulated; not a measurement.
{"formula": "BaSb2S4", "space_group": "P2_1/c", "property": "dielectric response", "method": {"name": "r²SCAN perturbation theory for the field, and r²SCAN+rVV10 finite displacements for the vibrations, at 0 K", "program": "dft", "known_error": "In our tests against measurements, in r²SCAN, electronic permittivities of main-group and closed-shell compounds were typically 4% too high (65 crystals), and static ones from 20 to 40 were 16% off (20, mostly measured at room temperature)."}, "notes": ["The indices and the reflectance, at normal incidence, hold well below the gap and above the vibrations, and the polarisability is by Clausius and Mossotti's relation. A single permittivity is a mean over directions, and the single index and the reflectance follow from the mean electronic permittivity. The principal indices are listed lowest first, and the birefringence is their spread.", "Tensors have x along a and y in the plane of a and b, and a Born tensor is that of the atom at its site's listed position, with a row for each direction of the field. An element's sites are numbered in the structure's order.", "The listed frequencies are harmonic, at Γ and transverse, with each degenerate set given once. Stability away from Γ wasn't calculated.", "The values leave out spin–orbit coupling.", "The remaining notes are on the crystal's structure and ground state.", "The gap in r²SCAN+rVV10 is typically 20 to 30% too narrow, by our tests."], "values": {"static_permittivity": 29.6, "electronic_permittivity": 7.69, "ionic_permittivity": 22.0, "refractive_index": 2.77, "principal_refractive_indices": [2.597, 2.703, 3.001], "birefringence": 0.405, "reflectance_below_the_gap": 0.221, "electronic_polarisability_Å3_per_formula_unit": 30.6, "static_permittivity_tensor": [[44.1, 0, -15.5], [0, 21.5, 0], [-15.5, 0, 23.3]], "electronic_permittivity_tensor": [[8.78, 0, -0.68], [0, 7.3, 0], [-0.68, 0, 6.97]], "born_charges_e": [{"site": "Ba1", "mean": 2.92, "tensor": [[2.44, 0.32, -0.45], [0.08, 2.54, -0.26], [-0.14, 0.01, 3.8]]}, {"site": "Ba2", "mean": 3.02, "tensor": [[2.63, 0.23, -0.4], [0.1, 2.9, 0.04], [0.07, -0.26, 3.53]]}, {"site": "Sb1", "mean": 4.36, "tensor": [[4.95, -1.32, -0.41], [-0.91, 4.49, -1.6], [-0.92, -0.86, 3.64]]}, {"site": "Sb2", "mean": 3.09, "tensor": [[4.35, 0.01, -0.34], [0.93, 2.53, 0.5], [-0.02, 1.13, 2.38]]}, {"site": "Sb3", "mean": 3.78, "tensor": [[5.07, -1.07, -1.04], [-0.8, 2.89, 0.96], [-0.67, 0.42, 3.38]]}, {"site": "Sb4", "mean": 3.26, "tensor": [[3.9, 1.11, -0.12], [0.78, 3.76, 0.67], [-0.77, -0.08, 2.11]]}, {"site": "S1", "mean": -2.92, "tensor": [[-2.91, 1.27, 0.22], [0.9, -2.86, 1.02], [-0.06, 0.76, -2.99]]}, {"site": "S2", "mean": -2.56, "tensor": [[-2.73, -0.17, -0.09], [-0.04, -2.64, -0.34], [0.51, -0.25, -2.31]]}, {"site": "S3", "mean": -2.71, "tensor": [[-3.81, 0.47, 1.11], [0.32, -2.37, -1.05], [1.09, -0.63, -1.95]]}, {"site": "S4", "mean": -2.32, "tensor": [[-1.77, 0.12, 0.35], [-0.1, -2.24, -0.79], [-0.02, -0.66, -2.97]]}, {"site": "S5", "mean": -2.08, "tensor": [[-1.64, 0.13, -0.01], [-0.09, -1.88, 0.12], [-0.15, 0.55, -2.72]]}, {"site": "S6", "mean": -2.7, "tensor": [[-3.34, 1.52, 0.42], [1.05, -2.61, 0.75], [0.35, -0.06, -2.16]]}, {"site": "S7", "mean": -2.65, "tensor": [[-3.94, -0.28, -0.14], [0.53, -2.13, -0.07], [0.4, 0.04, -1.88]]}, {"site": "S8", "mean": -2.49, "tensor": [[-3.21, -0.22, 0.92], [-0.39, -2.37, 0.89], [0.34, 0.93, -1.87]]}], "infrared_active_frequencies_cm-1": [29, 34, 37, 47, 50, 52, 54, 56, 60, 62, 62, 66, 67, 69, 69, 72, 73, 76, 77, 79, 81, 81, 85, 90, 96, 99, 101, 103, 108, 109, 111, 114, 116, 124, 124, 127, 129, 135, 137, 140, 140, 143, 146, 161, 164, 166, 171, 178, 178, 187, 193, 200, 204, 205, 208, 215, 224, 231, 233, 234, 237, 251, 256, 260, 260, 278, 279, 287, 287, 291, 292, 303, 304, 308, 308, 326, 335, 336, 336, 343, 345], "permittivity_that_each_adds": [1.67, 0.04, 0.2, 5.21, 0.45, 0.76, 1.28, 0.0, 0.06, 0.03, 0.04, 0.14, 0.07, 0.08, 0.18, 0.12, 0.06, 0.01, 0.11, 0.01, 0.14, 0.15, 0.23, 0.87, 0.01, 0.12, 0.04, 0.35, 0.0, 0.05, 0.1, 0.3, 0.95, 0.04, 0.13, 0.04, 0.13, 0.48, 0.01, 1.65, 1.8, 0.32, 0.29, 0.0, 0.05, 0.16, 0.05, 0.13, 0.07, 0.1, 0.01, 0.62, 0.02, 0.13, 0.0, 0.3, 0.02, 0.1, 0.04, 0.3, 0.02, 0.03, 0.04, 0.04, 0.13, 0.14, 0.01, 0.13, 0.13, 0.07, 0.15, 0.04, 0.0, 0.0, 0.01, 0.1, 0.02, 0.01, 0.03, 0.03, 0.02], "other_optical_frequencies_cm-1": [26, 28, 38, 46, 50, 50, 52, 54, 57, 57, 59, 63, 65, 67, 69, 70, 70, 70, 73, 73, 75, 78, 82, 84, 85, 89, 92, 92, 99, 105, 106, 110, 111, 115, 115, 117, 125, 126, 132, 134, 138, 139, 139, 143, 160, 161, 163, 164, 168, 169, 170, 172, 190, 193, 197, 198, 206, 210, 219, 221, 232, 236, 244, 246, 254, 255, 266, 272, 277, 278, 281, 286, 293, 296, 296, 300, 302, 305, 330, 334, 335, 341, 348, 348], "highest_polar_longitudinal_frequency_cm-1": 350}, "structure": {"cell": {"a": 8.977, "b": 8.211, "c": 20.525, "beta": 100.95}, "sites": [["Ba", "4e", 0.0183, 0.0529, 0.2981], ["Ba", "4e", 0.4778, 0.5428, 0.1912], ["Sb", "4e", 0.0757, 0.7031, 0.9693], ["Sb", "4e", 0.1991, 0.5237, 0.6241], ["Sb", "4e", 0.3464, 0.0023, 0.886], ["Sb", "4e", 0.3546, 0.1553, 0.504], ["S", "4e", 0.0037, 0.1633, 0.1517], ["S", "4e", 0.1302, 0.0052, 0.5739], ["S", "4e", 0.156, 0.1525, 0.9634], ["S", "4e", 0.2438, 0.6756, 0.7291], ["S", "4e", 0.2686, 0.1548, 0.7839], ["S", "4e", 0.278, 0.5559, 0.9152], ["S", "4e", 0.4227, 0.1543, 0.1536], ["S", "4e", 0.4626, 0.7066, 0.5604]], "relaxed_in": "r²SCAN+rVV10", "starting_structure": "a measured one from the Crystallography Open Database"}, "ground_state": {"method": "r²SCAN+rVV10", "program": "dft", "energy_above_hull_meV_per_atom": 0, "magnetic_order": "none"}, "notes_on_the_results": {"notes": ["Of the 22.0 that the ions add to the mean permittivity, 5.21 comes from the vibration at 47 cm⁻¹ (kinetic energy 69% Sb and 23% S) and 1.80 from that at 140 cm⁻¹ (72% S and 24% Sb). The lowest vibration that adds 0.1 or more is at 29 cm⁻¹ (67% Sb and 28% S), and adds 1.67. The polar vibrations' mean frequency, weighted by what each adds and taken over inverse squares, is 59 cm⁻¹.", "The lowest optical vibration's kinetic energy is 51% Ba, 27% Sb and 22% S, and the highest one's 83% S and 17% Sb.", "The structure's symmetry forbids piezoelectricity."]}, "run_times": {"this_property": ["r²SCAN+rVV10 finite-difference Γ-point phonons with their ground state (56 atoms, 12 k-points): 37 min on 16 vCPUs (Intel Xeon).", "r²SCAN DFPT permittivity and Born charges with their ground state (56 atoms, 12 k-points, further k-points of its own for the field's response): 4.1 min on 16 vCPUs (Intel Xeon).", "Together these used 11 vCPU-hours."]}}